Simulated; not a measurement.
{"material": "amorphous SiO₂/largely crystalline HfO₂ with an oxide layer of 50% Tb and 50% W", "family": "dipole layers between amorphous silica and largely crystalline hafnia", "design": {"dopant": "W", "codopant": "Tb", "share": 50}, "added_cations_1e14_per_cm2": {"Tb": 3.63, "W": 3.63}, "method": "Learned potentials made this structure. NEP89 quenched the two films, and PET-MAD relaxed them, and then, with every mass set to 25 u, melted the middle of the stack at 5000 K, held it at 3200 K for 4.5 ps, cooled it to 1400 K in 9 ps and then to 100 K, and relaxed it. r²SCAN in our DFT code at 500 eV (PAW, Γ point, dipole correction) then relaxed it for up to 12 steps, towards 0.12 eV/Å. Atoms tagged 0 stayed where the potentials put them, and those tagged 2 moved as one body. The undoped stacks' and crystalline oxides' values were calculated beforehand in our DFT code, with the same PAW files. A threshold shift is the vacuum step of a blank, which is the same stack with a layer of HfO₂, less this stack's. The learned potential is poor for open 4f shells, so it melted Y in place of Tb, and only the DFT relaxation tells the two apart. There Tb is trivalent, with its 4f electrons held in the core, so their levels are left out of the gap.", "check_against_measurements": "This method missed its check: for six elements, differences between mean shifts were 0.32 V off, where 0.25 was allowed and predicting no change gives 0.44. That supports a large change's direction, and not its size. The other quantities are unchecked. No measured shift was compared for Tb. No measured shift was compared for W.", "limits": "There is no silicon channel, gate metal or fixed charge, and the layer was put at the interface by hand. The potentials have no explicit long-range electrostatics. PET-MAD's energies favour large dipoles more than r²SCAN's do, so it probably exaggerates differences between layers. The slab's free faces can set its gap. The melt's height is fixed by an assumed volume for each oxide, which the added thickness mostly repeats.", "note": "This is one small glass. Its step scatters from glass to glass by 0.6 to 1.2 V, depending on the layer, so only the mean of many is a prediction. A state's shares are as our DFT code divides it among the atoms, and another division would give other shares.", "caution": "Some of these results are doubtful; see the notes after them.", "zero_of_the_shifts": "The blank only adds HfO₂ to HfO₂, which should shift nothing, yet its vacuum step lies 0.26 ± 0.05 V from that of the stack with no layer, for an unknown cause. So the zero of these shifts is unsure by about that much, and those from the blank were mostly more negative than the measured ones. This layer's mean shift is negative from the blank and positive from the stack with no layer, so the calculation doesn't show which way it moves a threshold.", "threshold_shift_of_all_cells_V": {"mean": -0.208, "standard_error": 0.063, "cells": 125, "mean_from_the_stack_with_no_layer": 0.048}, "r2SCAN": {"vacuum_step_hafnia_less_silica_eV": -1.443, "slab_gap_eV": 2.991, "highest_filled_state_shares": {"Si": 0.0, "O": 0.95, "Hf": 0.05, "Tb": 0.0, "W": 0.0}, "lowest_empty_state_shares": {"Si": 0.01, "O": 0.37, "Hf": 0.05, "Tb": 0.02, "W": 0.55}, "threshold_shift_V": -0.251, "largest_force_left_eV_per_angstrom": 1.529, "dopants": {"Tb": {"effective_coordination_number": 5.13, "oxygen_bond_angstrom": 2.271, "share_of_its_oxygens_on_Si": 0.35, "share_of_its_oxygens_on_Hf": 0.4}, "W": {"effective_coordination_number": 4.85, "oxygen_bond_angstrom": 1.861, "share_of_its_oxygens_on_Si": 0.19, "share_of_its_oxygens_on_Hf": 0.57}}, "Si_O_Si_bridges": 43, "oxygens_on_one_Si": 11, "O_O_bonds": 0}, "structure_from_the_learned_potentials": {"cell_angstrom": [10.5, 10.5, 30.0], "elements": "Si O O O O O Si O O O O O Si Si O Si O O O Si O O O Si O Si Si Si O O Si Si O Si Si Si O O O Si Si O Si O O Si O O O O O Si O Si O O O O Si O Si O Si O O O O O O O O O O O O O O O Hf Hf O O O O O Hf Hf Hf Hf O O O O O O O Hf O Hf Hf O Hf O Hf Hf O O O O O Hf O O O O O O Hf O O O Hf O O Hf Hf O Hf O O Hf O Hf Hf O Hf O O O O O O Hf Hf Tb O O O O O O Tb O W O Tb O O W O O O W O O W Tb O O O", "tags": "11011111001111111000010010000111011000100000100000101010101000101110011111122212122121211121221121222221222111211212211212111112221221221112221111111111111111111111111111", "positions_angstrom": [[0.882, 0.941, 11.454], [9.861, 3.345, 14.473], [5.498, 1.942, 7.814], [9.408, 8.284, 13.408], [8.274, 2.687, 12.33], [3.457, 7.697, 10.122], [2.407, 6.688, 9.451], [3.399, 10.267, 16.154], [8.62, 5.064, 6.715], [3.021, 6.167, 8.021], [0.047, 1.495, 12.742], [6.338, 3.037, 14.011], [5.012, 8.015, 10.565], [6.676, 3.13, 12.427], [4.939, 8.937, 11.851], [5.669, 7.162, 15.248], [5.647, 6.526, 10.68], [2.45, 4.68, 5.812], [6.457, 4.384, 8.043], [3.416, 8.642, 6.276], [3.221, 0.674, 7.454], [7.964, 5.798, 9.421], [1.993, 8.897, 7.072], [6.089, 3.212, 6.992], [4.208, 7.212, 18.989], [8.752, 9.887, 7.337], [2.376, 6.126, 6.506], [6.188, 8.374, 7.826], [5.011, 3.895, 5.989], [3.792, 1.771, 9.908], [1.749, 4.727, 11.918], [3.716, 2.29, 11.443], [9.232, 0.253, 6.037], [7.12, 5.887, 10.834], [5.579, 1.88, 14.909], [0.744, 7.982, 7.598], [3.233, 3.182, 7.807], [9.786, 8.64, 7.509], [1.042, 7.557, 9.144], [7.53, 5.58, 7.83], [8.826, 3.444, 6.616], [0.48, 1.343, 7.655], [0.002, 1.269, 6.095], [3.533, 9.895, 5.245], [1.813, 5.63, 10.537], [3.462, 3.5, 6.208], [7.404, 2.807, 6.144], [4.726, 8.61, 7.209], [8.807, 0.345, 8.656], [3.287, 2.171, 5.301], [6.912, 7.459, 14.22], [3.953, 1.818, 8.356], [0.816, 9.854, 11.336], [2.821, 0.724, 5.848], [3.042, 3.745, 11.801], [9.991, 2.781, 5.688], [6.778, 4.539, 11.648], [9.069, 2.975, 8.158], [8.261, 7.179, 13.359], [6.768, 6.92, 7.408], [9.789, 1.638, 8.715], [0.836, 6.633, 6.668], [9.807, 2.932, 12.905], [7.237, 9.408, 7.163], [2.489, 1.267, 11.889], [0.122, 1.677, 10.146], [0.29, 3.998, 12.055], [3.229, 7.18, 5.594], [1.272, 0.677, 5.334], [6.651, 0.922, 15.69], [5.332, 2.391, 11.767], [5.96, 8.673, 9.395], [8.857, 5.38, 21.146], [8.549, 1.304, 17.705], [8.69, 1.992, 21.106], [10.127, 5.294, 24.706], [2.07, 5.299, 24.745], [7.638, 3.551, 22.937], [1.451, 3.043, 20.256], [0.922, 0.044, 24.326], [8.228, 8.976, 17.492], [10.164, 3.543, 22.748], [2.071, 8.793, 24.745], [6.869, 6.756, 19.033], [4.872, 5.305, 24.687], [9.457, 1.021, 19.549], [3.502, 8.798, 23.21], [7.713, 3.701, 20.642], [3.614, 3.906, 17.0], [1.199, 7.958, 20.717], [4.873, 1.805, 24.688], [0.817, 1.128, 20.672], [10.164, 7.045, 22.749], [4.913, 7.05, 22.728], [0.131, 2.571, 18.77], [3.256, 2.205, 21.057], [8.755, 5.301, 23.233], [0.239, 4.549, 16.602], [8.755, 1.801, 23.232], [0.922, 7.046, 24.327], [7.64, 7.053, 22.937], [6.163, 0.053, 24.32], [4.872, 8.802, 24.684], [1.741, 9.91, 20.135], [0.924, 3.545, 24.327], [2.384, 0.045, 22.927], [4.912, 3.548, 22.732], [10.242, 9.724, 19.185], [8.662, 6.495, 16.701], [5.506, 8.467, 16.253], [6.165, 3.552, 24.32], [2.834, 3.65, 18.92], [2.029, 9.173, 18.159], [7.312, 5.303, 24.75], [7.512, 10.443, 19.615], [2.387, 3.548, 22.93], [10.127, 8.801, 24.704], [4.036, 8.632, 17.72], [8.008, 3.944, 18.777], [2.074, 1.794, 24.745], [6.143, 4.913, 20.772], [6.165, 7.053, 24.317], [3.72, 5.354, 21.093], [3.648, 9.543, 20.724], [5.262, 6.734, 20.579], [6.929, 5.227, 17.702], [2.092, 2.347, 16.533], [3.504, 1.798, 23.213], [7.315, 1.804, 24.755], [7.636, 0.054, 22.938], [4.531, 3.62, 20.319], [7.312, 8.804, 24.751], [3.503, 5.3, 23.212], [5.517, 0.026, 20.545], [2.384, 7.048, 22.925], [8.754, 8.804, 23.231], [6.227, 8.594, 20.757], [5.169, 4.33, 18.305], [5.793, 5.812, 16.101], [4.911, 0.051, 22.731], [10.132, 1.795, 24.701], [10.163, 0.041, 22.746], [7.958, 8.408, 19.546], [7.033, 0.041, 17.398], [4.058, 9.457, 13.684], [5.968, 2.123, 20.426], [0.454, 0.18, 16.562], [0.854, 5.16, 20.573], [2.841, 7.586, 16.392], [4.763, 2.678, 16.082], [9.028, 8.284, 21.154], [0.626, 8.005, 12.214], [8.126, 4.075, 16.217], [9.393, 5.235, 15.658], [5.251, 10.175, 18.465], [10.019, 2.443, 16.575], [4.313, 7.202, 14.321], [8.942, 5.779, 13.918], [2.314, 6.756, 14.893], [2.602, 0.944, 18.783], [1.822, 5.872, 13.094], [2.864, 5.107, 15.547], [10.402, 6.692, 20.735], [4.636, 0.961, 14.005], [9.768, 7.06, 19.052], [2.152, 0.615, 17.079], [10.374, 8.43, 17.288], [0.556, 6.836, 15.456], [8.011, 6.872, 11.777], [2.089, 8.374, 13.798]]}, "structure_after_r2SCAN": {"cell_angstrom": [10.5, 10.5, 30.0], "elements": "Si O O O O O Si O O O O O Si Si O Si O O O Si O O O Si O Si Si Si O O Si Si O Si Si Si O O O Si Si O Si O O Si O O O O O Si O Si O O O O Si O Si O Si O O O O O O O O O O O O O O O Hf Hf O O O O O Hf Hf Hf Hf O O O O O O O Hf O Hf Hf O Hf O Hf Hf O O O O O Hf O O O O O O Hf O O O Hf O O Hf Hf O Hf O O Hf O Hf Hf O Hf O O O O O O Hf Hf Tb O O O O O O Tb O W O Tb O O W O O O W O O W Tb O O O", "tags": "11011111001111111000010010000111011000100000100000101010101000101110011111122212122121211121221121222221222111211212211212111112221221221112221111111111111111111111111111", "positions_angstrom": [[0.822, 0.813, 11.339], [9.691, 3.49, 13.956], [5.498, 1.942, 7.814], [9.251, 8.532, 13.512], [8.329, 2.66, 11.754], [3.459, 7.724, 10.091], [2.444, 6.67, 9.431], [3.107, 10.201, 15.566], [8.62, 5.064, 6.715], [3.021, 6.167, 8.021], [0.022, 1.475, 12.619], [6.485, 2.864, 13.584], [5.009, 8.057, 10.523], [6.79, 3.21, 12.007], [4.926, 9.043, 11.757], [5.464, 7.237, 14.926], [5.67, 6.582, 10.683], [2.45, 4.68, 5.812], [6.457, 4.384, 8.043], [3.416, 8.642, 6.276], [3.221, 0.674, 7.454], [8.015, 5.864, 9.386], [1.993, 8.897, 7.072], [6.089, 3.212, 6.992], [3.918, 6.955, 18.438], [8.752, 9.887, 7.337], [2.376, 6.126, 6.506], [6.188, 8.374, 7.826], [5.011, 3.895, 5.989], [3.775, 1.577, 9.907], [1.813, 4.573, 11.704], [3.818, 2.06, 11.507], [9.232, 0.253, 6.037], [7.198, 6.079, 10.786], [5.398, 1.876, 14.217], [0.744, 7.982, 7.598], [3.233, 3.182, 7.807], [9.786, 8.64, 7.509], [1.04, 7.511, 9.157], [7.53, 5.58, 7.83], [8.826, 3.444, 6.616], [0.48, 1.343, 7.655], [0.002, 1.269, 6.095], [3.533, 9.895, 5.245], [2.014, 5.442, 10.345], [3.462, 3.5, 6.208], [7.404, 2.807, 6.144], [4.726, 8.61, 7.209], [8.807, 0.345, 8.656], [3.287, 2.171, 5.301], [6.739, 7.597, 13.971], [3.953, 1.818, 8.356], [0.516, 9.761, 11.142], [2.821, 0.724, 5.848], [2.99, 3.482, 11.831], [9.991, 2.781, 5.688], [7.049, 4.792, 11.724], [9.069, 2.975, 8.158], [8.141, 7.417, 13.22], [6.768, 6.92, 7.408], [9.789, 1.638, 8.715], [0.836, 6.633, 6.668], [9.79, 2.922, 12.438], [7.237, 9.408, 7.163], [2.415, 0.95, 11.724], [0.127, 1.682, 10.107], [0.306, 3.946, 11.655], [3.229, 7.18, 5.594], [1.272, 0.677, 5.334], [6.022, 0.503, 14.828], [5.485, 2.674, 11.246], [5.982, 8.702, 9.382], [8.596, 5.141, 20.495], [8.078, 1.068, 16.906], [8.368, 1.712, 20.454], [9.834, 5.011, 24.052], [1.777, 5.017, 24.092], [7.345, 3.268, 22.284], [1.158, 2.758, 19.532], [0.629, -0.239, 23.672], [7.886, 8.792, 16.853], [9.871, 3.26, 22.095], [1.778, 8.51, 24.092], [6.661, 6.499, 18.472], [4.578, 5.023, 24.033], [9.027, 0.845, 18.805], [3.209, 8.515, 22.557], [7.439, 3.458, 20.026], [3.391, 3.745, 16.429], [0.89, 7.787, 20.137], [4.58, 1.522, 24.035], [0.394, 0.956, 20.055], [9.871, 6.762, 22.096], [4.62, 6.767, 22.075], [-0.226, 2.351, 18.07], [2.972, 1.928, 20.402], [8.462, 5.018, 22.58], [0.1, 4.405, 16.151], [8.461, 1.518, 22.579], [0.629, 6.763, 23.674], [7.347, 6.77, 22.284], [5.87, -0.229, 23.667], [4.579, 8.52, 24.031], [1.292, 9.741, 19.525], [0.63, 3.262, 23.674], [2.091, -0.237, 22.274], [4.619, 3.266, 22.079], [9.842, 9.556, 18.559], [8.496, 6.386, 16.191], [5.296, 8.435, 16.058], [5.871, 3.269, 23.666], [2.59, 3.442, 18.292], [1.622, 9.082, 17.545], [7.019, 5.02, 24.096], [7.169, 10.238, 18.935], [2.093, 3.266, 22.277], [9.834, 8.519, 24.051], [3.665, 8.591, 17.498], [7.747, 3.614, 18.156], [1.781, 1.512, 24.091], [5.875, 4.655, 20.168], [5.871, 6.77, 23.664], [3.452, 5.094, 20.462], [3.33, 9.408, 19.708], [5.041, 6.481, 19.961], [6.735, 5.008, 17.101], [1.866, 2.234, 15.875], [3.21, 1.515, 22.56], [7.022, 1.522, 24.102], [7.343, -0.228, 22.285], [4.251, 3.384, 19.704], [7.019, 8.522, 24.097], [3.209, 5.018, 22.559], [5.248, -0.118, 19.884], [2.09, 6.765, 22.272], [8.461, 8.521, 22.578], [5.898, 8.402, 20.067], [4.961, 4.095, 17.695], [5.612, 5.794, 15.612], [4.618, -0.232, 22.078], [9.839, 1.512, 24.048], [9.869, -0.241, 22.092], [7.68, 8.22, 18.896], [6.566, -0.252, 16.625], [3.646, 9.652, 13.285], [5.72, 1.922, 19.846], [0.114, 0.098, 15.893], [0.585, 4.941, 19.858], [2.712, 7.521, 16.024], [4.557, 2.598, 15.382], [8.715, 8.034, 20.518], [0.223, 7.924, 11.992], [7.969, 4.039, 15.641], [9.348, 5.19, 15.158], [4.898, 10.277, 17.836], [9.594, 2.328, 15.954], [4.137, 7.322, 13.955], [8.925, 5.985, 13.489], [2.234, 6.732, 14.506], [2.072, 0.883, 18.181], [1.764, 5.78, 12.819], [2.788, 5.073, 15.112], [10.13, 6.458, 20.08], [4.379, 1.33, 13.055], [9.529, 6.891, 18.423], [1.789, 0.53, 16.442], [10.016, 8.32, 16.554], [0.44, 6.711, 15.071], [8.051, 7.256, 11.573], [1.858, 8.325, 13.412]]}, "notes_on_the_results": {"known_limit": "Where our DFT code holds a lanthanide's 4f shell in the core, it uses pslibrary's PAW files with an added f projector. That projector was set by agreement with VASP, so a repeat in VASP isn't wholly independent. "}, "run_times": ["melt and quench of 2 cells with the learned potential PET-MAD, 64 runs (170 atoms): 2,822 to 5,839 s each on 4 vCPUs (AMD EPYC, Intel Xeon).", "r²SCAN relaxation in our DFT code, 128 runs (170 atoms): 163 to 1,241 s each on 16 vCPUs (AMD EPYC, Intel Xeon).", "HSE06 single point in our DFT code, 3 runs (170 atoms): 606 to 1,069 s each on 16 vCPUs (AMD EPYC, Intel Xeon)."]}